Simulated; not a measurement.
{"formula": "NiPdGe", "space_group": "P4/nmm", "property": "core-level shift in X-ray photoemission", "of": {"line": "Pd 3d", "reference": "palladium, in space group 225"}, "method": {"name": "r²SCAN without spin–orbit coupling, with a core electron lifted to the Fermi level on one atom in a supercell of 48 atoms, and the valence electrons relaxed (ΔSCF). Our own script subtracts the reference crystal's result", "program": "VASP 6.6.1", "known_error": "In our tests on 43 lines of metals it missed the measured shifts by 0.3 eV on average, and Pd's and Pt's in intermetallics were about 0.6 too high."}, "notes": ["A positive shift is a higher binding energy than the reference's. The initial-state part is from the level's depth in the ground state, and the screening part is positive where the hole is screened less well than in the reference. Satellites, vibrations and surfaces are left out.", "The level's depth is from the crystal's own cell, and the screening part from two runs of the supercell with the same settings, with the hole and without. There the hole's atom is a species of its own, and the others may have softer PAW files.", "The reference was calculated at its measured structure."], "caution": "The crystal's structure or ground state is in some doubt; see the notes after the results.", "values": {"binding_energy_from_the_fermi_level_eV": 336.83, "binding_energy_shift_eV": 1.75, "initial_state_part_eV": 1.11, "screening_part_eV": 0.63, "counted_from": "the Fermi level", "reference_counted_from": "the Fermi level"}, "structure": {"origin_choice": 2, "cell": {"a": 3.609, "c": 6.214}, "sites": [["Ni", "2a", 0.75, 0.25, 0], ["Pd", "2c", 0.25, 0.25, 0.3604], ["Ge", "2c", 0.25, 0.25, 0.7561]], "relaxed_in": "r²SCAN", "starting_structure": "a calculated one from the Materials Project"}, "ground_state": {"method": "r²SCAN", "program": "our DFT code", "energy_above_hull_meV_per_atom": 0, "magnetic_order": "none"}, "notes_on_the_results": {"notes": ["The remaining notes are on the crystal's structure and ground state.", "Learned potentials relaxed some other structures of this formula and put them higher, and DFT didn't calculate them, so one may still be lower."]}, "run_times": {"this_property": ["VASP, r²SCAN ground state with its core levels, 2 runs: 15 s (1 atom, 24×24×24 k-mesh) and 68 s (6 atoms, 1,152 k-points) on 16 vCPUs (AMD EPYC).", "VASP, r²SCAN ΔSCF core-level binding energy from a ground state and a core-hole run, 2 runs: 4.9 min (27 atoms, 4×4×4 k-mesh) and 8.2 min (48 atoms, 45 k-points) on 16 vCPUs.", "Together these used 3.9 vCPU-hours.", "Its runs, timed or not, include those on its reference."]}}